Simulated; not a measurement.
{"formula": "C12H15Cl3NO5P", "space_group": "P2_1", "property": "relaxed structure and formation energy", "method": {"name": "r²SCAN+rVV10", "program": "dft", "known_error": "On molecular and organic crystals with hydrogen in our tests, none with a Hubbard U, it put 14 formation energies 0.1 eV per atom below their measured enthalpies, and made volumes 5% too small, on average. Its competing phases and elements may have used any of our builds. Put on one zero, their energies agreed within 0.13 meV per atom in nine of ten, but about one magnetic run in fifty ended in another state."}, "notes": ["The hull is built from a list of measured and predicted phases of these elements, in the same method. Most of those were relaxed by a learned potential and then loosely by DFT, which in a few left the potential's cell as it was.", "The formation energy leaves out zero-point energy, which matters with so much hydrogen.", "The cohesive energy is relative to free atoms, and not to free molecules.", "An organic compound can lie far above the hull and still keep, since its bonds change only over high barriers.", "The groups are judged by their atoms' distances, and leave out bonds to metals.", "A label such as C1 counts that element's sites, in the structure's order.", "The formation energy is relative to graphite, H₂ molecules, black P (measured enthalpies usually start from red P or else from white P, which lies higher), O₂ molecules, N₂ molecules and Cl₂ molecules.", "Our list of phases has no other structure of this formula, so none was compared.", "In a crystal of molecules, the gap in r²SCAN+rVV10 was typically 35 to 45% narrower than by G₀W₀ in our tests."], "structure": {"cell": {"a": 5.605, "b": 15.141, "c": 8.714, "beta": 95.34}, "sites": [["C", "2a", 0.0217, -0.0004, 0.0514], ["C", "2a", 0.0267, 0.4484, 0.1003], ["C", "2a", 0.1228, 0.5, 0.2454], ["C", "2a", 0.1199, 0.8514, 0.448], ["C", "2a", 0.1873, 0.6026, 0.6939], ["C", "2a", 0.2463, 0.3781, 0.902], ["C", "2a", 0.2495, 0.3896, 0.0738], ["C", "2a", 0.2638, 0.5053, 0.7343], ["C", "2a", 0.2636, 0.3184, 0.1946], ["C", "2a", 0.3359, 0.36, 0.3258], ["C", "2a", 0.3473, 0.161, 0.7937], ["C", "2a", 0.3729, 0.4556, 0.2828], ["H", "2a", 0.0079, 0.4955, 0.3393], ["H", "2a", -0.0009, 0.5704, 0.9638], ["H", "2a", 0.1286, 0.9081, 0.881], ["H", "2a", 0.0382, 0.9159, 0.4609], ["H", "2a", 0.1484, 0.5697, 0.2196], ["H", "2a", 0.1521, 0.8196, 0.56], ["H", "2a", 0.2017, 0.9857, 0.1049], ["H", "2a", 0.2017, 0.2514, 0.1775], ["H", "2a", 0.2862, 0.8585, 0.3938], ["H", "2a", 0.2787, 0.1466, 0.6751], ["H", "2a", 0.3471, 0.3344, 0.4421], ["H", "2a", 0.3949, 0.1001, 0.8555], ["H", "2a", 0.4246, 0.3661, 0.865], ["H", "2a", 0.5033, 0.4935, 0.3558], ["H", "2a", 0.5025, 0.2048, 0.7978], ["P", "2a", 0.0385, 0.2922, 0.8256], ["O", "2a", 0.0468, 0.2958, 0.645], ["O", "2a", 0.1585, 0.201, 0.8729], ["O", "2a", 0.2007, 0.8014, 0.1192], ["O", "2a", 0.414, 0.47, 0.6617], ["O", "2a", 0.4436, 0.4473, 0.1285], ["N", "2a", 0.156, 0.4652, 0.8469], ["Cl", "2a", 0.128, 0.1067, 0.3568], ["Cl", "2a", 0.2725, 0.6745, 0.8509], ["Cl", "2a", 0.3298, 0.6391, 0.5319]], "relaxed_in": "r²SCAN+rVV10", "before_relaxation": {"source": "a measured one from the Crystallography Open Database", "space_group": "P2_1", "cell": {"a": 5.709, "b": 15.564, "c": 9.005, "beta": 95.57}, "sites": [["C", "2a", 0.0186, 0, 0.0499], ["C", "2a", 0.027, 0.4472, 0.0962], ["C", "2a", 0.1136, 0.4941, 0.2396], ["C", "2a", 0.1418, 0.8482, 0.4369], ["C", "2a", 0.1791, 0.5967, 0.6927], ["C", "2a", 0.2421, 0.3796, 0.9021], ["C", "2a", 0.2436, 0.3904, 0.0696], ["C", "2a", 0.2528, 0.5033, 0.7376], ["C", "2a", 0.2585, 0.3203, 0.1868], ["C", "2a", 0.3227, 0.3604, 0.3143], ["C", "2a", 0.3538, 0.1723, 0.7896], ["C", "2a", 0.3598, 0.4527, 0.2742], ["H", "2a", 0.0101, 0.4826, 0.318], ["H", "2a", 0.0097, 0.5613, 0.9699], ["H", "2a", 0.109, 0.9109, 0.8888], ["H", "2a", 0.1133, 0.91, 0.4311], ["H", "2a", 0.1257, 0.5561, 0.2232], ["H", "2a", 0.1315, 0.8259, 0.5381], ["H", "2a", 0.1793, 0.9919, 0.0957], ["H", "2a", 0.2239, 0.259, 0.1718], ["H", "2a", 0.2885, 0.8318, 0.396], ["H", "2a", 0.3085, 0.1704, 0.6825], ["H", "2a", 0.344, 0.3352, 0.4143], ["H", "2a", 0.3891, 0.1145, 0.8287], ["H", "2a", 0.4003, 0.3689, 0.874], ["H", "2a", 0.4705, 0.4851, 0.3434], ["H", "2a", 0.4907, 0.2103, 0.8114], ["P", "2a", 0.0413, 0.2956, 0.8265], ["O", "2a", 0.0441, 0.3042, 0.6528], ["O", "2a", 0.1682, 0.2078, 0.8658], ["O", "2a", 0.1904, 0.8004, 0.1172], ["O", "2a", 0.4043, 0.4686, 0.6697], ["O", "2a", 0.4309, 0.446, 0.1244], ["N", "2a", 0.1536, 0.4648, 0.8493], ["Cl", "2a", 0.1297, 0.1025, 0.3481], ["Cl", "2a", 0.2709, 0.6693, 0.8411], ["Cl", "2a", 0.3132, 0.6291, 0.535]]}}, "values": {"formation_energy_eV_per_atom": -0.356, "energy_above_hull_meV_per_atom": 316, "cohesive_energy_eV_per_atom": 4.52, "band_gap_eV": 4.12, "gap_is_direct": false, "least_direct_gap_eV": 4.14, "density_g_per_cm3": 1.76, "volume_Å3_per_atom": 9.95, "magnetic_order": "none", "covalent_groups_of_non_metals_per_formula_unit": {"C12H15Cl3NO5P": 1}, "dimensions_of_bonding": 0, "is_polar": true, "nearest_neighbours_Å": {"C–H": 1.08, "C–O": 1.22, "C–C": 1.33, "C–N": 1.34, "P–O": 1.47, "C–Cl": 1.77}, "neighbours": {"C1": "2 H at 1.09 Å (109° apart), 1 N at 1.49 Å and 1 C at 1.53 Å (N–C–C 105°)", "C2": "1 H at 1.09 Å and 3 C (1 at 1.53, 1 at 1.54 and 1 at 1.57 Å)", "C3": "2 H at 1.09 Å (108° apart) and 2 C at 1.54 and 1.56 Å (C–C–C 101°)", "C4 and C11": "3 H at 1.09 Å and 1 O at 1.45 Å", "C5": "1 C at 1.56 Å and 3 Cl (1 at 1.77 and 2 at 1.78 Å)", "C6": "1 H at 1.09 Å, 1 N at 1.48 Å, 1 C at 1.51 Å (N–C–C 101°) and 1 P at 1.83 Å", "C7": "1 O at 1.44 Å and 3 C (1 at 1.50, 1 at 1.51 and 1 at 1.57 Å)", "C8": "1 O at 1.22 Å, 1 N at 1.34 Å (O–C–N 124°) and 1 C at 1.56 Å", "C9 and C10": "1 H at 1.08 Å and 2 C (1 at 1.33 and 1 at 1.50 to 1.52 Å) (C–C–C 105 to 106°)", "C12": "1 H at 1.09 Å, 1 O at 1.44 Å and 2 C at 1.52 and 1.56 Å", "H1, H2, H3, H4, H5, H6, H7, H8, H9, H10, H11, H12, H13, H14 and H15": "1 C at 1.08 to 1.09 Å", "P": "3 O (1 at 1.47, 1 at 1.57 and 1 at 1.58 Å) and 1 C at 1.83 Å", "O1 and O2": "1 C at 1.45 Å and 1 P at 1.57 to 1.58 Å (C–O–P 120 to 124°)", "O3": "1 P at 1.47 Å", "O4": "1 C at 1.22 Å", "O5": "2 C at 1.44 Å (96° apart)", "N": "3 C (1 at 1.34, 1 at 1.48 and 1 at 1.49 Å)", "Cl1, Cl2 and Cl3": "1 C at 1.77 to 1.78 Å"}, "lowest_mixture_of_other_formulas": [{"formula": "C", "share_of_atoms": 0.297}, {"formula": "(H3O)Cl", "space_group": "R3m", "share_of_atoms": 0.243, "formation_energy_eV_per_atom": -0.969, "structure_is_from": "the Materials Project"}, {"formula": "H3PO4", "space_group": "P2_1/c", "share_of_atoms": 0.173, "formation_energy_eV_per_atom": -1.641, "structure_is_from": "the Materials Project"}, {"formula": "NH4Cl", "space_group": "P-43m", "share_of_atoms": 0.162, "formation_energy_eV_per_atom": -0.706, "structure_is_from": "the Materials Project"}, {"formula": "C4H12PCl", "space_group": "P6_3mc", "share_of_atoms": 0.097, "formation_energy_eV_per_atom": -0.318, "structure_is_by_analogy": true}, {"formula": "CH4", "space_group": "I-43m", "share_of_atoms": 0.027, "formation_energy_eV_per_atom": -0.258, "structure_is_from": "the Materials Project"}], "energy_above_that_mixture_meV_per_atom": 316}, "measured": ["Measured at 293 K: a = 5.709 Å, b = 15.564 Å, c = 9.005 Å and β = 95.57° (Journal of Organic Chemistry, 2008; COD 4023726). The relaxed volume is 7.5% smaller. In the measured cell, the relaxed fractional coordinates put every atom but H within 0.20 Å of its measured place, and every H within 0.54 Å. A measured place of H is often rough, above all where it was found with X-rays, which hardly see H and put it too near the atom that it is bonded to."], "notes_on_the_results": {"notes": ["DFT reaches this structure both by itself and after a learned potential has taken the relaxation's first steps. No distortion of lower symmetry was looked for, except any that an order of spins or orbitals brings, so the crystal may be unstable against one.", "Its volume ends 8% smaller than in the measured structure from which it began. The calculation leaves out thermal and zero-point expansion.", "The strongest bonds, judged by their lengths, form separate C₁₂H₁₅PO₅NCl₃ groups, and the shortest contact between those is H–H at 2.15 Å. Between atoms other than H it is O–Cl at 3.08 Å.", "No moments survive from a start with parallel spins.", "The band gap is indirect, from the zone-boundary point k = (0.5, 0, −0.5) to a point near k = (0.31, 0, 0.3). At their nearest, the two edges' k-points lie 0.27 Å⁻¹ apart. The least direct gap lies at the zone-boundary point k = (0.5, 0, −0.5). Here k is in the reciprocal axes of the conventional cell."]}, "run_times": {"relaxation_and_ground_state": ["The learned potential PET-MAD, first guess at the structure, which DFT may not use (74 atoms): 33 s on 4 vCPUs (Intel Xeon).", "r²SCAN+rVV10 single point, 2 runs (74 atoms, 12 k-points, spin-polarised): 21 to 24 s each on 16 vCPUs (AMD EPYC).", "r²SCAN+rVV10 relaxation, 3 runs (74 atoms): from 28 s (8 k-points, 12 steps) to 40 s (12 k-points, 15 steps) on 16 vCPUs (AMD EPYC), summing to 1.8 min.", "r²SCAN+rVV10 single point with band energies, 2 runs (74 atoms, 12 k-points): 29 s (bands at 26 k-points) and 37 s (bands at 47 k-points) on 16 vCPUs (AMD EPYC).", "Together these used 60 vCPU-minutes."]}}